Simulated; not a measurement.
{"formula": "(C4H6O2N2)(C4H4O4)", "space_group": "P-1", "property": "Bader charges", "method": {"name": "r²SCAN+rVV10, with Bader's analysis of the density", "program": "our DFT code", "known_error": "In our tests on over 100 crystals, our DFT code's and VASP's mean charges of an element differed by 0.01 e in the median, and by about 0.3 e at most, in perchlorates, where our DFT code's match a calculation with all the electrons."}, "notes": ["Sites are numbered by element in the order of the structure's list, and are given only where an element's atoms differ by 0.05 e or more.", "A Bader charge is not an oxidation state: in a salt it's usually smaller, and in an alloy it also counts how the atoms share the space.", "Our own script averages the atoms' charges, and gives any maximum of the density on a bond between two like atoms of a non-metal or metalloid to those atoms.", "The remaining notes are on the crystal's structure and ground state.", "In a crystal of molecules, the gap in r²SCAN+rVV10 was typically 35 to 45% narrower than by G₀W₀ in our tests."], "values": {"mean_charges_e": {"C": 0.89, "H": 0.3, "O": -1.24, "N": -1.34}, "charges_of_unlike_sites_e": {"C1": 0.36, "C2": 1.55, "C3": 1.68, "C4": -0.04, "H1": 0.11, "H2": 0.09, "H3": 0.51, "H4": 0.67, "H5": 0.14}, "mean_basin_volumes_Å3": {"C": 7.2, "H": 4.0, "O": 16.5, "N": 13.1}}, "structure": {"cell": {"a": 5.821, "b": 6.535, "c": 7.252, "alpha": 110, "beta": 91.13, "gamma": 117.64}, "sites": [["C", "2i", 0.0101, 0.4158, 0.1595], ["C", "2i", 0.1332, 0.3585, 0.9836], ["C", "2i", 0.3409, 0.1524, 0.3994], ["C", "2i", 0.4284, 0.0568, 0.5273], ["H", "2i", 0.1381, 0.7648, 0.8395], ["H", "2i", 0.1617, 0.5084, 0.2966], ["H", "2i", 0.1818, 0.3793, 0.7151], ["H", "2i", 0.3292, 0.1707, 0.1376], ["H", "2i", 0.3707, 0.0877, 0.6716], ["O", "2i", 0.2215, 0.2673, 0.4591], ["O", "2i", 0.2482, 0.2353, 0.9718], ["O", "2i", 0.4015, 0.1068, 0.2217], ["N", "2i", 0.1101, 0.434, 0.84]], "relaxed_in": "r²SCAN+rVV10", "starting_structure": "a measured one from the Crystallography Open Database"}, "ground_state": {"method": "r²SCAN+rVV10", "program": "our DFT code", "energy_above_hull_meV_per_atom": 178, "magnetic_order": "none"}, "notes_on_the_results": {"notes": ["The remaining notes are on the crystal's structure and ground state.", "Its volume ends 5% smaller than in the measured structure from which it began. The calculation leaves out thermal and zero-point expansion."]}, "run_times": {"this_property": ["Our DFT code, r²SCAN+rVV10 single point with Bader charges (26 atoms, 192 k-points): 13 s on 16 vCPUs (AMD EPYC)."]}}